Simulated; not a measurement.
{"formula": "Pb7O4(BO3)Br3", "space_group": "C2/c", "property": "relaxed structure and ground state", "method": {"name": "r²SCAN+rVV10", "program": "dft", "spin_orbit_shift_from": {"band gap": "r²SCAN+rVV10+SOC", "formation energy": "r²SCAN+rVV10+SOC"}, "in_general": "The crystal is relaxed with density functional theory in a plane-wave PAW code, using r²SCAN+rVV10, with spin. That is r²SCAN, a meta-GGA functional, with the nonlocal rVV10 term for dispersion forces. DFT starts from a learned potential's guess (PET-MAD or PET-OMat) where that lies near the starting structure, and from the starting structure too where the guess goes far. A few collinear magnetic orders are tried wherever a moment survives, and the relaxation keeps the starting symmetry unless such an order lowers it. All this is at 0 K, for perfectly ordered crystals, without zero-point energy, spin–orbit coupling or a Hubbard U.", "caveats": ["The edges weren't searched for, so the gap with spin–orbit coupling may be narrower."]}, "structure": {"cell": {"a": 16.138, "b": 8.919, "c": 21.201, "beta": 97.79}, "sites": [["Pb", "8f", 0.0321, 0.1523, 0.9462], ["Pb", "8f", 0.0388, 0.2387, 0.1145], ["Pb", "8f", 0.1129, 0.4603, 0.5148], ["Pb", "8f", 0.1157, 0.3657, 0.6837], ["Pb", "8f", 0.1382, 0.2351, 0.2823], ["Pb", "8f", 0.1915, 0.0643, 0.5765], ["Pb", "8f", 0.2281, 0.1662, 0.8536], ["B", "8f", 0.2176, 0.0014, 0.715], ["O", "8f", 0.0158, 0.3463, 0.0183], ["O", "8f", 0.0657, 0.0451, 0.0492], ["O", "8f", 0.1034, 0.2598, 0.5892], ["O", "8f", 0.143, 0.4226, 0.1242], ["O", "8f", 0.1901, 0.107, 0.1709], ["O", "8f", 0.2282, 0.0371, 0.2788], ["O", "8f", 0.2334, 0.1453, 0.6969], ["Br", "4c", 0.25, 0.25, 0], ["Br", "4e", 0, 0.9526, 0.25], ["Br", "8f", 0.0765, 0.4625, 0.8501], ["Br", "8f", 0.1689, 0.1411, 0.4166]], "relaxed_in": "r²SCAN+rVV10", "starting_structure": "a measured one from the Crystallography Open Database", "before_relaxation": {"space_group": "C2/c", "cell": {"a": 16.197, "b": 8.928, "c": 21.278, "beta": 97.88}, "sites": [["Pb", "8f", 0.0327, 0.1523, 0.9465], ["Pb", "8f", 0.0384, 0.2387, 0.1143], ["Pb", "8f", 0.1122, 0.4602, 0.5144], ["Pb", "8f", 0.1144, 0.3654, 0.6833], ["Pb", "8f", 0.1393, 0.2347, 0.2827], ["Pb", "8f", 0.1901, 0.0647, 0.5756], ["Pb", "8f", 0.2295, 0.1655, 0.8533], ["B", "8f", 0.2165, 0.0036, 0.716], ["O", "8f", 0.0158, 0.3455, 0.0181], ["O", "8f", 0.066, 0.0442, 0.0491], ["O", "8f", 0.1024, 0.2611, 0.5892], ["O", "8f", 0.1428, 0.4212, 0.1253], ["O", "8f", 0.1899, 0.1037, 0.1706], ["O", "8f", 0.2286, 0.0388, 0.279], ["O", "8f", 0.2336, 0.1463, 0.6986], ["Br", "4c", 0.25, 0.25, 0], ["Br", "4e", 0, 0.9516, 0.25], ["Br", "8f", 0.0765, 0.4611, 0.8505], ["Br", "8f", 0.1693, 0.1418, 0.417]]}}, "values": {"volume_Å3_per_atom": 20.99, "density_g_per_cm3": 7.97, "formation_energy_eV_per_atom": -1.48, "cohesive_energy_eV_per_atom": 4.39, "band_gap_eV": 2.16, "least_direct_gap_eV": 2.2, "formation_energy_with_spin_orbit_eV_per_atom": -1.375, "band_gap_with_spin_orbit_eV": 1.99, "magnetic_order": "none"}, "measured": ["Measured at an unlisted temperature: a = 16.197 Å, b = 8.928 Å, c = 21.278 Å and β = 97.88° (Dong et al., Inorganic Chemistry, 2013; COD 4336254). The relaxed volume is 0.8% smaller. In the measured cell, the relaxed fractional coordinates put every atom within 0.04 Å of its measured place."], "notes_on_the_results": {"notes": ["Relaxed Pb₇O₄(BO₃)Br₃: space group C2/c, 72 atoms in the primitive cell, 20.99 Å³ per atom, 7.97 g/cm³", "Neighbours: Pb1 has 4 O (1 at 2.35, 2 at 2.38 and 1 at 2.41 Å), 3 Br (1 at 3.53, 1 at 3.57 and 1 at 3.65 Å) and 2 Pb at 3.64 and 3.66 Å [1 more Br at 4.23 Å]. Pb2 has 4 O (3 at 2.24 to 2.34 and 1 at 2.82 Å), 3 Br (1 at 3.39, 1 at 3.44 and 1 at 3.96 Å) and 9 Pb at 3.64 to 3.96 Å [1 more Br at 4.45 Å]. Pb3 has 4 O at 2.33 to 2.53 Å and 2 Br at 3.44 and 3.53 Å [2 more Br at 3.71 to 3.73 Å]. Pb4 has 4 O (2 at 2.20 to 2.34 and 2 at 2.68 to 2.72 Å, the nearest two 82° apart), 3 Br (1 at 3.21 and 2 at 3.77 Å) and 1 Pb at 3.67 Å [1 more Br at 4.31 Å]. Pb5 has 3 O (1 at 2.29, 1 at 2.32 and 1 at 2.85 Å, the nearest two 79° apart) and 3 Br (1 at 2.95, 1 at 3.27 and 1 at 3.37 Å). Pb6 has 4 O at 2.26 to 2.65 Å and 3 Br (2 at 3.43 and 1 at 3.45 Å) [1 more Br at 3.96 Å]. Pb7 has 3 O (1 at 2.22, 1 at 2.41 and 1 at 2.51 Å) and 3 Br (1 at 3.17, 1 at 3.25 and 1 at 3.60 Å) [1 more O at 3.34 Å]. B has 3 O (1 at 1.37 and 2 at 1.38 Å). O1, O2 and O3 have 4 Pb at 2.20 to 2.41 Å. O4 has 4 Pb (1 at 2.22, 2 at 2.34 and 1 at 2.53 Å). O5 has 1 B at 1.38 Å and 4 Pb (2 at 2.51 to 2.52 and 2 at 2.82 to 2.85 Å). O6 has 1 B at 1.38 Å and 3 Pb (1 at 2.29, 1 at 2.41 and 1 at 2.68 Å). O7 has 1 B at 1.37 Å and 3 Pb (1 at 2.32, 1 at 2.65 and 1 at 2.72 Å). Br1 has 8 Pb at 3.17 to 3.65 Å. Br2 has 6 Pb (2 at 3.37, 2 at 3.77 and 2 at 3.96 Å). Br3 has 7 Pb at 3.21 to 3.77 Å. Br4 has 6 Pb at 2.95 to 3.53 Å. The shortest Pb–B distance is 2.94 Å.", "Formation energy: −1.480 eV per atom, from fcc Pb (space group Fm-3m), α-rhombohedral B (space group R-3m), O₂ molecules and solid Br₂ (space group Cmce).", "Magnetism: no moments survive from a start with parallel spins.", "Band gap (r²SCAN+rVV10): 2.16 eV, indirect, from a point near k = (0, 0.35, 0) to Γ. At their nearest, the two edges' k-points lie 0.25 Å⁻¹ apart. The least direct gap is 2.20 eV, at Γ. Here k is in the reciprocal axes of the conventional cell.", "Band gap in r²SCAN+rVV10, with spin–orbit coupling: 1.99 eV, against 2.16 eV without it. The edges weren't searched for, so the gap with it may be narrower. With it the least direct gap is 2.03 eV.", "In r²SCAN+rVV10 the coupling raises the formation energy by 0.105 eV per atom, to −1.375."]}, "run_times": {"this_calculation": ["The learned potential PET-MAD, first guess at the structure, which DFT may not use (72 atoms): 17 s on 4 vCPUs (AMD EPYC).", "r²SCAN+rVV10 single point, 2 runs (72 atoms, 9 k-points): 19 s and 52 s (spin-polarised) on 16 vCPUs (AMD EPYC).", "r²SCAN+rVV10 relaxation, 2 runs (72 atoms): 57 s (30 k-points, 2 steps) and 66 s (9 k-points, 8 steps) on 16 vCPUs (AMD EPYC).", "r²SCAN+rVV10 single point with band energies, 2 runs (72 atoms, 9 k-points): 28 s (bands at 13 k-points) and 46 s (bands at 32 k-points) on 16 vCPUs (AMD EPYC).", "r²SCAN+rVV10+SOC single point with band energies (72 atoms, 9 k-points, bands at 13 k-points): 2.2 min on 16 vCPUs (AMD EPYC).", "Together these used 1.8 vCPU-hours."]}}